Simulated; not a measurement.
{"formula": "NiCr(PO4)2", "space_group": "P2_1/m", "property": "band gap and magnetic moments under pressure", "method": {"name": "r²SCAN+U (U = 2.4 eV on Ni and 1 eV on Cr), from cells of slightly less and more volume with the shape and atoms relaxed, at 0 K", "program": "dft", "known_error": "In our tests of r²SCAN on nine mostly stiff crystals without moments, the gap's dE/d ln V was on average 1.0 eV from the measured one and its dE/dP 7 meV per GPa, though a soft crystal's error per GPa can be many times that, and those tests say nothing of a magnet's slopes."}, "notes": ["The remaining notes are on the crystal's structure and ground state.", "In our tests on oxides, the gap in r²SCAN with a U missed measured ones by 0.5 eV on average, and was about as often too wide as too narrow.", "r²SCAN+U can choose the wrong magnetic order, or give one to a crystal that really has none."], "caution": "Some of these results are doubtful; see the notes after them.", "values": {"gap_slope_with_pressure_meV_per_GPa": null, "gap_slope_with_log_volume_eV": null, "least_direct_gap_slope_with_log_volume_eV": null, "log_moment_slope_with_log_volume": -0.14, "hydrostatic_bulk_modulus_GPa": 56.4}, "structure": {"cell": {"a": 4.744, "b": 5.689, "c": 9.75, "beta": 88.8}, "sites": [["Ni", "2e", 0.0478, 0.25, 0.2319], ["Cr", "2e", 0.4679, 0.25, 0.7288], ["P", "2e", 0.5843, 0.25, 0.4077], ["P", "2e", 0.8814, 0.25, 0.906], ["O", "2e", 0.1949, 0.25, 0.8676], ["O", "2e", 0.2706, 0.25, 0.3975], ["O", "2e", 0.6563, 0.25, 0.5626], ["O", "2e", 0.8383, 0.25, 0.0573], ["O", "4f", 0.2764, 0.5448, 0.1693], ["O", "4f", 0.2657, 0.5374, 0.6643]], "relaxed_in": "r²SCAN+U (U = 2.4 eV on Ni and 1 eV on Cr)", "starting_structure": "a calculated one from the Materials Project"}, "ground_state": {"method": "r²SCAN+U", "program": "dft", "energy_above_hull_meV_per_atom": 66, "band_gap_eV": 0.38, "magnetic_order": "antiferromagnetic"}, "notes_on_the_results": {"notes": ["With 1% less and more volume (steps of 0.01 in ln V), and the shape and atoms relaxed, in the same magnetic order, the pressure changes by +0.52 and −0.60 GPa, which is a bulk modulus of 56.4 GPa. Each 1% of volume changes a by 0.32%, b by 0.39% and c by 0.30%, and the angles too.", "The r²SCAN+U gap changes by −34 meV when squeezed and by +38 meV when stretched. Those make no single slope. The squeezed side alone gives a dE/d ln V of 3.38 eV and the stretched side 3.79, and neither counts as a result.", "The least direct gap changes by −21 meV when squeezed and by +40 meV when stretched. Those make no single slope. The squeezed side alone gives a dE/d ln V of 2.12 eV and the stretched side 4.03, and neither counts as a result.", "The integral of the spin density's size, which is 0.38 μB per atom, changes by +0.14% when squeezed and by −0.14% when stretched, so d ln m/d ln V is −0.14.", "The remaining notes are on the crystal's structure and ground state.", "In its magnetic order, a distortion shifts atoms by up to 0.04 Å, which is averaged out in the structure that is given."]}, "run_times": {"this_property": ["r²SCAN+U relaxation in a fixed cell, 11 runs (48 atoms, 72 k-points, spin-polarised): from 2.2 min (2 steps) to 7.2 min (8 steps) on 16 vCPUs (AMD EPYC), summing to 59 min.", "r²SCAN+U single point with band energies, 3 runs (48 atoms, 72 k-points, spin-polarised): from 61 s to 1.7 min (both of those: bands at 34 k-points) on 16 vCPUs (AMD EPYC), summing to 4.0 min.", "Together these used 17 vCPU-hours."]}}